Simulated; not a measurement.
{"formula": "ZnInGaO4", "space_group": "R3m", "property": "point defect", "of": {"defect": "Mg on Ga's site"}, "method": {"name": "r²SCAN supercell at one k-point, searched from several starting structures in PBEsol, corrected for its size, and set against HSE06's band edges, with the energies of the states that are stable or nearly so from a larger supercell of 175 atoms", "program": "VASP 6.6.1, with our DFT code for the band edges and the permittivity, and pydefect 0.10.1 for the correction", "known_error": "Twenty-four acceptors' levels were 0.26 eV from measured ones on average, and mostly too deep, and localised holes were up to 0.8 eV too deep; formation energies were 0.5 eV off for Schottky and Frenkel pairs, nearly all in halides, and a like calculation of neutral oxygen vacancies was 0.8 eV off; those tests had no larger supercell, with which 21 acceptors' error fell from 0.22 to 0.16 eV."}, "notes": ["Charges from +1 to −1 were calculated, in a supercell of 63 atoms whose images lie 9.9 Å apart. There, at one mean-value k-point, away from Γ, VASP relaxed twelve defect structures with PBEsol, and then, with r²SCAN, the best at each charge that the defect held. A relaxation stops, often at its first step in the second functional, once it is predicted to gain under 4 meV more in the first or 8 meV in the second, and that gain is counted. One that runs out of steps may have up to 50 meV left. The size correction (after Kumagai and Oba) uses a static permittivity of 9.4 to 13.0 by axis.", "The remaining notes are on the crystal's structure and ground state.", "The gap of an oxide of Zn, Cd, In or tetravalent Sn in r²SCAN is often half the real one."], "caution": "Some of these results are doubtful; see the notes after them.", "structure": {"cell": {"a": 3.311, "c": 25.764}, "sites": [["Zn", "3a", 0, 0, 0], ["In", "3a", 0, 0, 0.2157], ["Ga", "3a", 0, 0, 0.4316], ["O", "3a", 0, 0, 0.0977], ["O", "3a", 0, 0, 0.3553], ["O", "3a", 0, 0, 0.5074], ["O", "3a", 0, 0, 0.9235]], "relaxed_in": "r²SCAN", "starting_structure": "a calculated one from the Materials Project"}, "values": {"host_band_gap_eV": 3.01, "stable_charges": [0, -1], "further_charges_may_be_stable": true, "transition_levels": [{"charges": "0/-1", "above_valence_band_eV": 0.84, "below_conduction_band_eV": 2.17, "kind": "hole localised at the defect"}], "formation_energy_with_fermi_level_at_valence_band_top_eV": {"+1": 1.43, "0": 1.38, "-1": 2.22}, "formation_energy_with_fermi_level_in_mid_gap_eV": 0.72, "growth_for_these_energies": {"favours_the_defect": "most", "chemical_potentials_from_elements_at_0_K_eV": {"Mg": -4.85, "Ga": -3.76}, "in_equilibrium_with": ["the phases into which the crystal would decompose, in its place", "O₂ gas at 1000 K and 1 bar", "solid In₂O₃ from the Materials Project", "solid ZnO from the Materials Project", "solid MgO from the Materials Project"]}, "unpaired_electrons": {"0": 1, "-1": 0}}, "ground_state": {"method": "r²SCAN", "program": "our DFT code", "energy_above_hull_meV_per_atom": 22, "magnetic_order": "none"}, "notes_on_the_results": {"notes": ["Aligned by the mean electrostatic potential, HSE06's valence-band top lies 0.96 eV below r²SCAN's, and its conduction-band bottom 0.29 eV above r²SCAN's, whose gap is 1.76 eV with the supercell's settings. Unless it is said below, a deep level stays put while those edges move, so its depth changes by that edge's shift.", "With r²SCAN, VASP also relaxed the states that are stable or nearly so in a larger supercell, of 175 atoms whose images lie 12.8 Å apart, and corrected them likewise. That changed their energies by −0.17 eV at +1, +0.03 eV at 0 with the hole trapped and +0.01 eV at −1. The results include those changes, while the structures, the relaxation that follows a capture and any other state's energy are the first cell's. Counting from the valence-band top, the first cell alone gave (0/−1) at 0.86 eV.", "At the level (0/−1) the hole is localised on and around one Zn (one with 4 O neighbours). Its energy is taken from the orbital that it empties, in the distorted cell with that orbital filled, since r²SCAN would spread it out, and moves with the valence-band top from r²SCAN to HSE06. It isn't known whether the defect can turn positive, since no starting structure put a second hole into the first one's distortion.", "At a charge of −1, it has 5 O at 1.98 to 2.05 Å, where Ga had 5 O at 1.91 to 1.97 Å. At a charge of 0 the defect has the localised hole. 26% of its orbital is on one Zn, with 46% in all on three O nearby. The Zn's 4 bonds to O, of 1.95 to 2.00 Å, shorten by 0.01 Å.", "At a charge of +1 it or the atoms near it can rearrange, but the best such structure that was found misses being stable by 0.05 eV where it comes nearest: it has 5 O at 1.89 to 2.03 Å, where Ga had 5 O at 1.91 to 1.97 Å, and lies 0.3 Å off the site, and one O atom has moved 1.1 Å off its site.", "These energies put the crystal 22 meV per atom above its competing phases of other formulas, which is within the functional's error, so it is taken as level with them, which narrows the chemical potentials' range or fixes them.", "The following capture's numbers are only for information, and aren't settled, since the carrier is loosely trapped, and in GaN such a one's emission came out 0.8 eV too low. At a charge of 0 the defect can capture an electron from the conduction-band bottom, which frees 2.17 eV. The atoms then move, by 2.2 amu^½ Å in mass-weighted distance, and give 0.69 eV to phonons, so the emission peaks at 1.48 eV. Of that relaxation, 0.30 eV is the correction for the cell's size, mostly for the ions' polarisation beyond it. The motion and its forces are only those within the cell. By the forces that set off that motion, the phonons' mean energy is 56 meV, and so the Huang–Rhys factor is 12. That makes the band 0.46 eV wide at half its height in the cold, and 0.52 eV at 300 K. The two states' parabolas cross 0.80 eV up, which is the classical barrier to capture without light. Any error in HSE06's gap passes into these energies.", "By this method a hole also traps itself in the perfect crystal, by perhaps 0.25 eV, so no more than the rest of its depth binds it to the defect.", "O₂ is taken as no richer than at 1000 K and 1 bar, and all else is at 0 K. With the Fermi level less than 0.79 eV below the conduction-band bottom its energy is below zero, so it would form until it had pushed the Fermi level back.", "In GaN, two holes that spread as far over their neighbours as this one still came out about 0.2 eV too deep in the larger supercell. Only the nearest neighbours are listed, so longer bonds may be left out. HSE06 often makes so wide a gap too narrow, by a few tenths of an eV or, in the widest, by over 2 eV, so levels may lie further from one edge or both than is given, and one just inside the true gap may be missed. The edges' error also passes into the formation energies of charged states, and of those with a shallow or localised carrier."]}, "run_times": {"this_property": ["Our DFT code, r²SCAN single point (7 atoms, 121 k-points): 4 s on 4 vCPUs (AMD EPYC).", "Our DFT code, HSE06 single point with band energies (7 atoms, 121 k-points, bands at 3 k-points): 31 s on 16 vCPUs (AMD EPYC).", "Our DFT code, r²SCAN single point with band energies (7 atoms, 432 k-points, bands at 4 k-points): 5 s on 4 vCPUs (AMD EPYC).", "Our DFT code, r²SCAN DFPT Γ-point phonons, permittivity and Born charges with their ground state (7 atoms, 256 k-points, 256-point k-mesh for the density and further k-points of its own for the field's response): 15 s on 16 vCPUs (AMD EPYC).", "pydefect, finite-size charge corrections, 21 runs: 2 to 3 s each on 4 vCPUs, summing to 44 s.", "Its runs, timed or not, include those on the perfect crystal, and any on an element, but not those behind its hull of competing phases."]}}